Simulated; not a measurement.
{"formula": "K2ScCrS4", "space_group": "P2/m", "property": "Bader charges", "method": {"name": "r²SCAN, with Bader's analysis of the density", "program": "our DFT code", "known_error": "In our tests on over 100 crystals, our DFT code's and VASP's mean charges of an element differed by 0.01 e in the median, and by about 0.3 e at most, in perchlorates, where our DFT code's match a calculation with all the electrons."}, "notes": ["Sites are numbered by element in the order of the structure's list, and are given only where an element's atoms differ by 0.05 e or more.", "A Bader charge is not an oxidation state: in a salt it's usually smaller, and in an alloy it also counts how the atoms share the space.", "Our own script averages the atoms' charges, and gives any maximum of the density on a bond between two like atoms of a non-metal or metalloid to those atoms.", "The remaining notes are on the crystal's structure and ground state.", "r²SCAN can choose the wrong magnetic order, or give one to a crystal that really has none."], "caution": "The crystal's structure or ground state is in some doubt; see the notes after the results.", "structure": {"cell": {"a": 6.451, "b": 3.739, "c": 7.528, "beta": 106.79}, "sites": [["K", "1a", 0, 0, 0], ["K", "1e", 0.5, 0.5, 0], ["Sc", "1f", 0, 0.5, 0.5], ["Cr", "1g", 0.5, 0, 0.5], ["S", "2m", 0.2418, 0, 0.6901], ["S", "2n", 0.2848, 0.5, 0.3172]], "relaxed_in": "r²SCAN", "starting_structure": "a calculated one from the Alexandria database"}, "values": {"mean_charges_e": {"K": 0.79, "Sc": 1.89, "Cr": 1.44, "S": -1.23}, "charges_of_unlike_sites_e": {"S1": -1.27, "S2": -1.19}, "mean_basin_volumes_Å3": {"K": 20.0, "Sc": 10.1, "Cr": 10.4, "S": 28.3}}, "ground_state": {"method": "r²SCAN", "program": "our DFT code", "energy_above_hull_meV_per_atom": 26, "magnetic_order": "antiferromagnetic"}, "notes_on_the_results": {"notes": ["The remaining notes are on the crystal's structure and ground state.", "Without a U, the gap in r²SCAN of a compound with moments on an open d shell can be several times too narrow."]}, "run_times": {"this_property": ["Our DFT code, r²SCAN single point with Bader charges (16 atoms, 120 k-points, spin-polarised): 41 s on 16 vCPUs (Intel Xeon)."]}}